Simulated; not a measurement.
{"material": "amorphous Sc₀.₆Y₀.₄O₀.₉₁N₀.₃₉ on GaN", "family": "amorphous insulators on GaN and silicon carbide", "design": {"channel": "GaN", "host": "Sc", "guest": "Y", "share": 0.4, "nitrogen": 0.3}, "what": "one cell of amorphous Sc₀.₆Y₀.₄O₀.₉₁N₀.₃₉", "formula": "Sc27Y18N17O42", "method": "Quenched from the melt with the learned potential PET-MAD, which also gave the vibrations, and relaxed with its cell in r²SCAN (our DFT code). The gap with vibrations is from one snapshot, so its difference from the gap at rest is noisy. A gap is at Γ. It passes over one filled level for every 20 anions, and up to as many empty ones that are spread over fewer than ten atoms. The optical permittivity is from r²SCAN in VASP.", "check_against_measurements": {"summary": "Barriers for holes were compared with 18 photoemission values from three groups, mostly of simple oxides on GaN. A change of insulator within one group's values was 0.63 eV off, against 1.03 eV for predicting no change, but among the metal oxides alone it was hardly better than predicting no change. Barriers for electrons failed the same check (1.6 eV off, no better than no change), and oxynitrides, the interface's own dipole and the other properties are unchecked.", "properties": {"barrier for holes": {"bar": "missed, with an error in a change of 0.63 eV, where 0.5 was allowed and predicting no change gives 1.03", "least_change_taken_as_resolved": "0.65 eV"}}, "failed": {"barrier for electrons": "an error in a change of 1.63 eV, against a bar of 0.50 and 1.60 for predicting no change"}}, "known_limit": "Against 12 measured cases on GaN and SiC, ten of this method's conduction edges were within about 0.8 eV, as often high as low. MgO's was about 3 eV too low, and that of an oxide of Al and Ti 1.5 eV too high. So a change in the barrier for electrons between insulators was no better than predicting none.", "caveats": ["By our own rule, a cell is partly crystallised if its cations' strongest Bragg peak is over half a perfect crystal's. Glassy ones have 0.15 to 0.4 of it, and some lie between.", "The hybrid's gaps of these glasses can miss those of real films by about 2 eV either way. Silica's is 9.9 eV against a measured 8.9 (Afanas'ev and Stesmans, 2000), and MgO's barriers on GaN are 2.3 eV for holes and 0.1 for electrons, against a measured 1.2 and 2.8 (Supardan and colleagues, 2019)."], "quench_ps": 14.1, "partly_crystallised": false, "density_g_cm3": 4.339, "optical_permittivity_zz": 4.949, "gap_ev": {"r2scan": 3.007, "hse06": 3.769, "dielectric_dependent_pbe0": 4.137, "dielectric_dependent_pbe0_with_vibrations": 3.982}, "cations": {"Sc": {"anions_around": 5.556, "median_bond_angstrom": 2.132}, "Y": {"anions_around": 6.056, "median_bond_angstrom": 2.341}}, "largest_force_left_ev_angstrom": 0.032, "structure_from_learned_potential": {"lattice_angstrom": [[11.248, 0.0, 0.0], [0.0, 11.248, 0.0], [0.0, 0.0, 11.248]], "sites_fractional": [["N", 0.6067, 0.93, 0.7141], ["Sc", 0.3916, 0.0367, 0.2692], ["Sc", 0.1926, 0.7121, 0.5707], ["O", 0.868, 0.9529, 0.8775], ["Sc", 0.899, 0.4909, 0.3606], ["Y", 0.4009, 0.506, 0.5729], ["O", 0.8681, 0.4616, 0.761], ["Sc", 0.8907, 0.0295, 0.3632], ["O", 0.412, 0.6393, 0.7229], ["O", 0.8421, 0.8621, 0.359], ["Sc", 0.1223, 0.2738, 0.3095], ["O", 0.4382, 0.1452, 0.8967], ["N", 0.7438, 0.4055, 0.3111], ["O", 0.845, 0.0302, 0.1726], ["Y", 0.2444, 0.6249, 0.8508], ["Sc", 0.2005, 0.3522, 0.7668], ["O", 0.3599, 0.3436, 0.6814], ["O", 0.8339, 0.9184, 0.622], ["Sc", 0.453, 0.8105, 0.6899], ["O", 0.1784, 0.758, 0.9647], ["O", 0.356, 0.9589, 0.1078], ["Sc", 0.0336, 0.1231, 0.8707], ["O", 0.3745, 0.5164, 0.9362], ["Y", 0.817, 0.322, 0.8805], ["N", 0.9016, 0.1849, 0.7479], ["O", 0.0807, 0.8253, 0.4863], ["Y", 0.5602, 0.0209, 0.5118], ["O", 0.2933, 0.8634, 0.6218], ["O", 0.0615, 0.743, 0.7264], ["O", 0.2957, 0.8959, 0.3357], ["Sc", 0.6796, 0.5192, 0.1743], ["Y", 0.5521, 0.5522, 0.849], ["Y", 0.5066, 0.8196, 0.1105], ["O", 0.9731, 0.1831, 0.3031], ["O", 0.4875, 0.194, 0.3899], ["N", 0.1146, 0.9942, 0.0097], ["O", 0.0091, 0.0514, 0.5094], ["Y", 0.2036, 0.564, 0.2956], ["N", 0.1385, 0.2737, 0.6135], ["Sc", 0.7087, 0.7921, 0.627], ["Y", 0.8476, 0.2878, 0.1798], ["O", 0.4188, 0.1818, 0.1391], ["N", 0.5842, 0.4106, 0.5884], ["N", 0.2549, 0.3845, 0.4154], ["O", 0.4056, 0.108, 0.6165], ["Y", 0.2856, 0.0241, 0.7496], ["Sc", 0.79, 0.0605, 0.9963], ["O", 0.5299, 0.4096, 0.1387], ["Y", 0.9573, 0.5864, 0.0917], ["Sc", 0.1589, 0.9774, 0.4138], ["Sc", 0.4256, 0.5581, 0.0984], ["O", 0.3409, 0.7003, 0.1863], ["Sc", 0.5448, 0.255, 0.0168], ["Y", 0.7385, 0.7746, 0.9202], ["N", 0.0262, 0.4204, 0.2275], ["Sc", 0.5464, 0.9981, 0.8784], ["O", 0.0953, 0.9831, 0.7599], ["O", 0.0586, 0.9437, 0.2729], ["Sc", 0.9721, 0.5969, 0.8078], ["Y", 0.4011, 0.3239, 0.2631], ["N", 0.6948, 0.665, 0.7518], ["N", 0.9366, 0.2047, 0.0123], ["N", 0.1937, 0.2196, 0.8919], ["N", 0.6435, 0.9383, 0.0288], ["Sc", 0.4158, 0.7582, 0.3618], ["Sc", 0.0253, 0.0796, 0.1389], ["O", 0.2471, 0.1314, 0.3826], ["O", 0.1927, 0.5348, 0.6605], ["Sc", 0.2818, 0.1103, 0.0227], ["O", 0.0504, 0.5931, 0.4345], ["O", 0.9271, 0.385, 0.5126], ["Sc", 0.1089, 0.4431, 0.5307], ["Sc", 0.9823, 0.7558, 0.3464], ["Y", 0.138, 0.3582, 0.0412], ["Sc", 0.0038, 0.9035, 0.6307], ["Sc", 0.6671, 0.0376, 0.2126], ["Sc", 0.7681, 0.0556, 0.7249], ["O", 0.1774, 0.1959, 0.1573], ["O", 0.5548, 0.648, 0.2665], ["N", 0.9198, 0.7066, 0.9423], ["Y", 0.7515, 0.5134, 0.6198], ["Sc", 0.2993, 0.2352, 0.5265], ["O", 0.2857, 0.4459, 0.1597], ["N", 0.5846, 0.6523, 0.0181], ["Sc", 0.9704, 0.2174, 0.5896], ["N", 0.5399, 0.9264, 0.29], ["N", 0.0953, 0.4936, 0.903], ["O", 0.5561, 0.8024, 0.5091], ["O", 0.8061, 0.4479, 0.0589], ["Sc", 0.0396, 0.8508, 0.8976], ["Y", 0.658, 0.2843, 0.4442], ["O", 0.7847, 0.6609, 0.503], ["O", 0.6078, 0.3622, 0.8766], ["O", 0.8372, 0.6348, 0.2495], ["Y", 0.1969, 0.8429, 0.1372], ["O", 0.6653, 0.1584, 0.6052], ["O", 0.3984, 0.8972, 0.8409], ["Y", 0.6935, 0.7449, 0.3565], ["Y", 0.5328, 0.2556, 0.7212], ["O", 0.0791, 0.6964, 0.2093], ["O", 0.7247, 0.0984, 0.3786], ["O", 0.6804, 0.1383, 0.8671], ["O", 0.6797, 0.1915, 0.1102], ["N", 0.3139, 0.6456, 0.4521]]}, "structure_after_r2scan": {"lattice_angstrom": [[11.232, -0.035, -0.125], [-0.035, 11.259, -0.175], [-0.125, -0.175, 11.276]], "sites_fractional": [["N", 0.5961, 0.9316, 0.7069], ["Sc", 0.4125, 0.0359, 0.2717], ["Sc", 0.1989, 0.7176, 0.5749], ["O", 0.8704, 0.951, 0.8629], ["Sc", 0.8913, 0.4976, 0.3663], ["Y", 0.3973, 0.5034, 0.5702], ["O", 0.8446, 0.4751, 0.7723], ["Sc", 0.9015, 0.0309, 0.3523], ["O", 0.4128, 0.6165, 0.7341], ["O", 0.851, 0.8617, 0.3517], ["Sc", 0.1243, 0.2813, 0.3105], ["O", 0.433, 0.1307, 0.8998], ["N", 0.7423, 0.4015, 0.315], ["O", 0.8601, 0.0197, 0.1586], ["Y", 0.2512, 0.6212, 0.8536], ["Sc", 0.1975, 0.3563, 0.7764], ["O", 0.3554, 0.3493, 0.6865], ["O", 0.8278, 0.9239, 0.608], ["Sc", 0.4755, 0.7847, 0.7245], ["O", 0.1797, 0.7666, 0.9454], ["O", 0.3407, 0.9615, 0.1216], ["Sc", 0.0381, 0.1266, 0.8632], ["O", 0.377, 0.5225, 0.9519], ["Y", 0.8124, 0.3213, 0.8811], ["N", 0.8985, 0.188, 0.74], ["O", 0.0957, 0.8354, 0.4855], ["Y", 0.5149, 0.0023, 0.5288], ["O", 0.3112, 0.8395, 0.6605], ["O", 0.0369, 0.7512, 0.7169], ["O", 0.3434, 0.9268, 0.3964], ["Sc", 0.6783, 0.5088, 0.1822], ["Y", 0.5498, 0.5423, 0.8626], ["Y", 0.4943, 0.8302, 0.0787], ["O", 0.9831, 0.1814, 0.294], ["O", 0.487, 0.1808, 0.3834], ["N", 0.1193, 0.9996, 0.9979], ["O", 0.0135, 0.057, 0.5032], ["Y", 0.1989, 0.565, 0.3006], ["N", 0.1278, 0.2877, 0.62], ["Sc", 0.7053, 0.7947, 0.6131], ["Y", 0.846, 0.2816, 0.1866], ["O", 0.4257, 0.1788, 0.1398], ["N", 0.5783, 0.4024, 0.5858], ["N", 0.2498, 0.3932, 0.4277], ["O", 0.3786, 0.105, 0.6297], ["Y", 0.294, 0.0009, 0.7711], ["Sc", 0.8009, 0.0593, 0.9867], ["O", 0.527, 0.4021, 0.1399], ["Y", 0.9463, 0.5829, 0.0925], ["Sc", 0.1709, 0.9879, 0.4143], ["Sc", 0.4309, 0.5625, 0.1175], ["O", 0.3418, 0.7128, 0.1866], ["Sc", 0.5441, 0.2529, 0.022], ["Y", 0.7375, 0.7695, 0.9183], ["N", 0.0238, 0.4245, 0.2292], ["Sc", 0.5585, 0.0029, 0.8754], ["O", 0.1017, 0.9867, 0.7499], ["O", 0.0785, 0.9439, 0.2677], ["Sc", 0.9756, 0.5939, 0.805], ["Y", 0.3973, 0.3199, 0.2649], ["N", 0.6605, 0.6777, 0.7423], ["N", 0.9404, 0.2041, 0.0101], ["N", 0.1941, 0.2259, 0.8975], ["N", 0.6537, 0.9386, 0.019], ["Sc", 0.4228, 0.7573, 0.3601], ["Sc", 0.0327, 0.0829, 0.1323], ["O", 0.238, 0.1475, 0.3848], ["O", 0.1843, 0.5499, 0.6647], ["Sc", 0.2819, 0.1149, 0.0286], ["O", 0.0475, 0.6012, 0.4355], ["O", 0.9215, 0.3943, 0.5169], ["Sc", 0.1019, 0.4532, 0.5366], ["Sc", 0.9919, 0.7594, 0.3467], ["Y", 0.1318, 0.3604, 0.0452], ["Sc", 0.0002, 0.91, 0.6215], ["Sc", 0.6803, 0.0282, 0.1972], ["Sc", 0.7626, 0.059, 0.7107], ["O", 0.185, 0.2058, 0.1579], ["O", 0.5504, 0.624, 0.2758], ["N", 0.9211, 0.7043, 0.9401], ["Y", 0.7374, 0.5183, 0.6182], ["Sc", 0.2818, 0.2408, 0.5392], ["O", 0.2877, 0.4496, 0.17], ["N", 0.5921, 0.6538, 0.0265], ["Sc", 0.9662, 0.2236, 0.5842], ["N", 0.5536, 0.9152, 0.2649], ["N", 0.0971, 0.4898, 0.8994], ["O", 0.5631, 0.8025, 0.4915], ["O", 0.8019, 0.4385, 0.0606], ["Sc", 0.0315, 0.8514, 0.8821], ["Y", 0.6554, 0.2692, 0.4412], ["O", 0.7768, 0.6595, 0.4972], ["O", 0.6008, 0.3536, 0.8785], ["O", 0.8315, 0.6298, 0.2472], ["Y", 0.1887, 0.8392, 0.1222], ["O", 0.6453, 0.1458, 0.5951], ["O", 0.4297, 0.8693, 0.879], ["Y", 0.6927, 0.7495, 0.3396], ["Y", 0.5246, 0.2548, 0.7171], ["O", 0.0783, 0.6957, 0.2054], ["O", 0.7506, 0.1203, 0.3493], ["O", 0.6854, 0.1374, 0.8595], ["O", 0.6844, 0.1848, 0.1014], ["N", 0.3154, 0.6525, 0.4529]]}, "run_times": ["r²SCAN and HSE06 on the channel's crystal in our DFT code (4 atoms): 11 s on 16 vCPUs (Intel Xeon).", "melt, quench and vibrations of the glass with PET-MAD, 6 runs (104 atoms): 1,626 to 2,167 s each on 4 vCPUs (AMD EPYC).", "r²SCAN relaxation of the glass in our DFT code, 6 runs (104 atoms): 159 to 746 s each on 16 vCPUs (Intel Xeon).", "levels of the glass in our DFT code, once with HSE06 and twice with dielectric-dependent PBE0, 6 runs (104 atoms): 358 to 598 s each on 16 vCPUs (Intel Xeon).", "melt and quench of the insulator on the channel with PET-MAD, 10 runs (291 atoms): 619 to 1,644 s each on 16 vCPUs (AMD EPYC, Intel Xeon).", "r²SCAN relaxation of the stack in our DFT code, 10 runs (381 atoms): 455 to 1,761 s each on 16 vCPUs (Intel Xeon)."]}